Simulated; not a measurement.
{"formula": "C26H29HgNO3", "space_group": "P1", "property": "relaxed structure and formation energy", "method": {"name": "r²SCAN+rVV10", "program": "dft", "known_error": "On molecular and organic crystals with hydrogen in our tests, none with a Hubbard U, it put 14 formation energies 0.1 eV per atom below their measured enthalpies, and made volumes 5% too small, on average. Its competing phases and elements may have used any of our builds. Put on one zero, their energies agreed within 0.13 meV per atom in nine of ten, but about one magnetic run in fifty ended in another state."}, "notes": ["The values with spin–orbit coupling rest on a further run, with no atom moved. All the others leave it out.", "The hull is built from a list of measured and predicted phases of these elements, in the same method. Most of those were relaxed by a learned potential and then loosely by DFT, which in a few left the potential's cell as it was.", "The formation energy leaves out zero-point energy, which matters with so much hydrogen.", "The cohesive energy is relative to free atoms, and not to free molecules.", "An organic compound can lie far above the hull and still keep, since its bonds change only over high barriers.", "The groups are judged by their atoms' distances, and leave out bonds to metals.", "A label such as H1 counts that element's sites, in the structure's order.", "Our list of phases has no other structure of this formula, so none was compared.", "In a crystal of molecules, the gap in r²SCAN+rVV10 was typically 35 to 45% narrower than by G₀W₀ in our tests."], "structure": {"cell": {"a": 5.103, "b": 10.106, "c": 11.086, "alpha": 71.73, "beta": 85.44, "gamma": 79.93}, "sites": [["N", "1a", -0.003, 0.0032, 0.0033], ["H", "1a", 0.0481, 0.6571, 0.8422], ["H", "1a", 0.0054, 0.21, 0.0161], ["H", "1a", 0.0288, 0.5916, 0.4095], ["H", "1a", 0.1201, 0.2348, 0.8214], ["H", "1a", 0.2, 0.8526, 0.8369], ["H", "1a", 0.1676, 0.5071, 0.7275], ["H", "1a", 0.2099, 0.4527, 0.588], ["H", "1a", 0.2719, 0.1827, 0.3525], ["H", "1a", 0.241, 0.3298, 0.1343], ["H", "1a", 0.3118, 0.3545, 0.9055], ["H", "1a", 0.3443, 0.0956, 0.7881], ["H", "1a", 0.3494, 0.8657, -0.0056], ["H", "1a", 0.4005, 0.0188, 0.0262], ["H", "1a", 0.4005, 0.0884, 0.5779], ["H", "1a", 0.453, 0.4723, 0.2296], ["H", "1a", 0.5464, 0.9793, 0.225], ["H", "1a", 0.5753, 0.5347, 0.7699], ["H", "1a", 0.5671, 0.4259, 0.4567], ["H", "1a", 0.6388, 0.0603, 0.3905], ["H", "1a", 0.6876, 0.1589, 0.0287], ["H", "1a", 0.6927, 0.3298, 0.6823], ["H", "1a", 0.7733, 0.7339, 0.7406], ["H", "1a", 0.752, 0.0911, 0.8513], ["H", "1a", 0.8718, 0.9568, 0.5079], ["H", "1a", 0.8969, 0.9331, 0.3549], ["H", "1a", 0.8583, 0.3529, 0.2912], ["H", "1a", 0.9107, 0.0838, 0.1559], ["H", "1a", 0.971, 0.9481, 0.7167], ["H", "1a", 0.9397, 0.5853, 0.6016], ["Hg", "1a", 0.8737, 0.6819, 0.1392], ["C", "1a", 0.0564, 0.2026, 0.6458], ["C", "1a", 0.123, 0.7503, 0.2389], ["C", "1a", 0.1361, 0.1467, 0.7823], ["C", "1a", 0.1456, 0.2154, 0.4249], ["C", "1a", 0.1425, 0.6769, 0.3687], ["C", "1a", 0.1479, 0.542, 0.625], ["C", "1a", 0.217, 0.1619, 0.5515], ["C", "1a", 0.2662, 0.9393, 0.0468], ["C", "1a", 0.27, 0.8602, 0.1875], ["C", "1a", 0.2991, 0.7117, 0.4477], ["C", "1a", 0.3653, 0.4038, 0.0758], ["C", "1a", 0.4032, 0.4186, 0.9471], ["C", "1a", 0.4313, 0.8947, 0.2665], ["C", "1a", 0.4484, 0.822, 0.3958], ["C", "1a", 0.4869, 0.4848, 0.1289], ["C", "1a", 0.5539, 0.5174, 0.8717], ["C", "1a", 0.6475, 0.5814, 0.0559], ["C", "1a", 0.6739, 0.5991, 0.9251], ["C", "1a", 0.7591, 0.9564, 0.4287], ["C", "1a", 0.7489, 0.3511, 0.4833], ["C", "1a", 0.8361, 0.7037, 0.8395], ["C", "1a", 0.8196, 0.2966, 0.6101], ["C", "1a", 0.8958, 0.1197, 0.0526], ["C", "1a", 0.9125, 0.3107, 0.3902], ["C", "1a", 0.9604, 0.0406, 0.8665], ["C", "1a", 0.9973, 0.9125, 0.82], ["O", "1a", 0.3142, 0.6469, 0.5755], ["O", "1a", 0.5969, 0.8496, 0.479], ["O", "1a", 0.8073, 0.8253, 0.8809]], "relaxed_in": "r²SCAN+rVV10", "before_relaxation": {"source": "a measured one from the Crystallography Open Database", "space_group": "P1", "cell": {"a": 5.254, "b": 10.236, "c": 11.385, "alpha": 71.56, "beta": 87.5, "gamma": 80.02}, "sites": [["N", "1a", 0, 0, 0], ["H", "1a", 0.0037, 0.6641, 0.8431], ["H", "1a", 0.0116, 0.1868, 0.0217], ["H", "1a", 0.0556, 0.6064, 0.3939], ["H", "1a", 0.1391, 0.2179, 0.8208], ["H", "1a", 0.1677, 0.8581, 0.8401], ["H", "1a", 0.1814, 0.5119, 0.7035], ["H", "1a", 0.1913, 0.4769, 0.5773], ["H", "1a", 0.2485, 0.1885, 0.3779], ["H", "1a", 0.2898, 0.3487, 0.1208], ["H", "1a", 0.3133, 0.3806, 0.9117], ["H", "1a", 0.321, 0.0899, 0.7947], ["H", "1a", 0.3376, 0.8696, 0.0031], ["H", "1a", 0.3718, 0.0075, 0.0317], ["H", "1a", 0.3724, 0.0985, 0.5857], ["H", "1a", 0.482, 0.4774, 0.2095], ["H", "1a", 0.5218, 0.9641, 0.2283], ["H", "1a", 0.557, 0.5403, 0.7882], ["H", "1a", 0.6125, 0.4111, 0.4635], ["H", "1a", 0.6388, 0.0419, 0.3846], ["H", "1a", 0.7267, 0.1584, 0.0147], ["H", "1a", 0.7289, 0.3189, 0.6725], ["H", "1a", 0.7574, 0.737, 0.7562], ["H", "1a", 0.7832, 0.0887, 0.8478], ["H", "1a", 0.841, 0.9628, 0.4938], ["H", "1a", 0.871, 0.9286, 0.3671], ["H", "1a", 0.8827, 0.3505, 0.3184], ["H", "1a", 0.8946, 0.0828, 0.1371], ["H", "1a", 0.9669, 0.9428, 0.7308], ["H", "1a", 0.9757, 0.5966, 0.5973], ["Hg", "1a", 0.8811, 0.6856, 0.1343], ["C", "1a", 0.0662, 0.1986, 0.6528], ["C", "1a", 0.129, 0.7539, 0.2351], ["C", "1a", 0.143, 0.1404, 0.7873], ["C", "1a", 0.145, 0.2169, 0.4377], ["C", "1a", 0.1486, 0.6803, 0.3613], ["C", "1a", 0.154, 0.551, 0.6147], ["C", "1a", 0.217, 0.1619, 0.5627], ["C", "1a", 0.2635, 0.9349, 0.0476], ["C", "1a", 0.266, 0.8576, 0.1847], ["C", "1a", 0.3013, 0.7137, 0.4387], ["C", "1a", 0.386, 0.4149, 0.071], ["C", "1a", 0.4, 0.4328, 0.9467], ["C", "1a", 0.4264, 0.8916, 0.2626], ["C", "1a", 0.4477, 0.821, 0.3888], ["C", "1a", 0.505, 0.489, 0.1247], ["C", "1a", 0.543, 0.5286, 0.8734], ["C", "1a", 0.666, 0.5857, 0.0528], ["C", "1a", 0.6678, 0.6087, 0.9249], ["C", "1a", 0.7483, 0.9537, 0.4257], ["C", "1a", 0.768, 0.3482, 0.4883], ["C", "1a", 0.823, 0.7091, 0.8414], ["C", "1a", 0.838, 0.2924, 0.6134], ["C", "1a", 0.9, 0.117, 0.0474], ["C", "1a", 0.926, 0.3106, 0.403], ["C", "1a", 0.963, 0.0395, 0.8665], ["C", "1a", 0.9934, 0.9125, 0.8207], ["O", "1a", 0.321, 0.6505, 0.5646], ["O", "1a", 0.5945, 0.8489, 0.4716], ["O", "1a", 0.8067, 0.8296, 0.8807]]}}, "values": {"formation_energy_eV_per_atom": -0.085, "energy_above_hull_meV_per_atom": 208, "cohesive_energy_eV_per_atom": 4.79, "band_gap_eV": 3.04, "gap_is_direct": false, "least_direct_gap_eV": 3.2, "density_g_per_cm3": 1.88, "volume_Å3_per_atom": 8.91, "magnetic_order": "none", "formation_energy_with_spin_orbit_eV_per_atom": -0.086, "band_gap_with_spin_orbit_eV": 3.03, "least_direct_gap_with_spin_orbit_eV": 3.19, "covalent_groups_of_non_metals_per_formula_unit": {"C26H29NO3": 1}, "dimensions_of_bonding": 0, "is_polar": true, "nearest_neighbours_Å": {"H–C": 1.08, "C–O": 1.36, "C–C": 1.39, "N–C": 1.45, "Hg–C": 2.08}, "neighbours": {"N": "3 C (1 at 1.45 and 2 at 1.46 Å)", "H1, H2, H3, H4, H5, H6, H7, H8, H9, H10, H11, H12, H13, H14, H15, H16, H17, H18, H19, H20, H21, H22, H23, H24, H25, H26, H27, H28 and H29": "1 C at 1.08 to 1.10 Å", "Hg": "2 C at 2.08 and 2.09 Å (171° apart) and 1 O at 2.79 Å [HgC₂O, flat, with angles of 69, 118 and 171°]", "C1, C9 and C18": "3 C at 1.39 to 1.51 Å", "C2 and C17": "2 C at 1.39 to 1.40 Å (118° apart) and 1 Hg at 2.08 to 2.09 Å", "C3": "2 H at 1.09 Å (108° apart) and 2 C at 1.50 and 1.55 Å (C–C–C 113°)", "C4, C5, C7, C11, C12, C13, C15, C16, C20, C22 and C24": "1 H at 1.08 to 1.09 Å and 2 C at 1.39 to 1.40 Å (C–C–C 120 to 122°)", "C6 and C19": "3 H at 1.09 Å and 1 O at 1.42 Å", "C8": "2 H at 1.09 and 1.10 Å (106° apart), 1 N at 1.46 Å and 1 C at 1.51 Å (N–C–C 112°)", "C10 and C14": "1 O at 1.36 Å and 2 C at 1.39 to 1.41 Å", "C21 and C26": "2 H at 1.10 Å (107 to 108° apart), 1 O at 1.41 to 1.42 Å and 1 C at 1.50 to 1.52 Å (O–C–C 110°)", "C23": "3 H (2 at 1.09 and 1 at 1.10 Å) and 1 N at 1.45 Å", "C25": "1 H at 1.10 Å, 1 N at 1.46 Å and 2 C at 1.52 and 1.55 Å", "O1 and O2": "2 C at 1.36 to 1.42 Å (115 to 117° apart)", "O3": "2 C at 1.41 and 1.42 Å (111° apart) and 1 Hg at 2.79 Å"}, "lowest_mixture_of_other_formulas": [{"formula": "CH4", "space_group": "I-43m", "share_of_atoms": 0.417, "formation_energy_eV_per_atom": -0.258, "structure_is_from": "the Materials Project"}, {"formula": "C", "share_of_atoms": 0.35}, {"formula": "NH3·H2O", "space_group": "Pbca", "share_of_atoms": 0.117, "formation_energy_eV_per_atom": -0.675}, {"formula": "H2O", "space_group": "R-3", "share_of_atoms": 0.1, "formation_energy_eV_per_atom": -1.067, "structure_is_from": "the Materials Project"}, {"formula": "Hg", "share_of_atoms": 0.017}], "energy_above_that_mixture_meV_per_atom": 208}, "measured": ["Measured at 213 K: a = 5.254 Å, b = 10.236 Å, c = 11.385 Å, α = 71.56°, β = 87.50° and γ = 80.02° (Journal of the American Chemical Society, 2002; COD 4114628). The relaxed volume is 6.6% smaller. In the measured cell, the relaxed fractional coordinates put every atom but H within 0.17 Å of its measured place, and every H within 0.34 Å. A measured place of H is often rough, above all where it was found with X-rays, which hardly see H and put it too near the atom that it is bonded to."], "notes_on_the_results": {"notes": ["DFT reaches this structure both by itself and after a learned potential has taken the relaxation's first steps. No distortion of lower symmetry was looked for, except any that an order of spins or orbitals brings, so the crystal may be unstable against one.", "Its volume ends 7% smaller than in the measured structure from which it began. The calculation leaves out thermal and zero-point expansion.", "The strongest bonds, judged by their lengths, form separate HgC₂₆O₃NH₂₉ groups, and the shortest contact between those is H–H at 2.05 Å. Between atoms other than H it is C–C at 3.28 Å.", "The formation energy is relative to N₂ molecules, H₂ molecules, solid Hg, graphite and O₂ molecules.", "No moments survive from a start with parallel spins.", "The band gap is indirect, from the zone-boundary point k = (0.5, 0.5, 0.5) to the zone-boundary point k = (0, 0.5, 0). The least direct gap lies at the zone-boundary point k = (0, 0.5, 0). Here k is in the reciprocal axes of the conventional cell."]}, "run_times": {"relaxation_and_ground_state": ["The learned potential PET-MAD, first guess at the structure, which DFT may not use (60 atoms): 35 s on 4 vCPUs (Intel Xeon).", "r²SCAN+rVV10 single point, 3 runs (60 atoms): from 10 s (12 k-points) to 27 s (24 k-points, spin-polarised) on 16 vCPUs (AMD EPYC), summing to 64 s.", "r²SCAN+rVV10 relaxation, 4 runs (60 atoms): from 15 s (20 k-points, 2 steps) to 52 s (24 k-points, 11 steps) on 16 vCPUs (AMD EPYC), summing to 2.1 min.", "r²SCAN+rVV10 single point with band energies, 2 runs (60 atoms, 20 k-points): 15 s (bands at 30 k-points) and 48 s (bands at 81 k-points) on 16 vCPUs (AMD EPYC).", "r²SCAN+rVV10+SOC single point with band energies (60 atoms, 12 k-points, bands at 14 k-points): 32 s on 16 vCPUs (AMD EPYC).", "Together these used 79 vCPU-minutes."]}}